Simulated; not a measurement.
{"formula": "Co5Zn4", "space_group": "I4/mmm", "property": "magnetic ground state among collinear orders", "method": {"name": "r²SCAN", "program": "dft", "known_error": "On metals of V to Ni other than oxides and halides in our tests, it told rightly whether a magnet has a net moment or is an antiferromagnet in 82 of 96, made strong magnets' net moments 14% too large on average, and gave moments to 13 of 22 that have no magnetic order. Its competing phases and elements may have used any of our builds. Put on one zero, their energies agreed within 0.13 meV per atom in nine of ten, but about one magnetic run in fifty ended in another state."}, "notes": ["The moments are spins alone, and a site's is that within a sphere whose radius is about 0.4 of its atom's shortest bond.", "A label such as Co1 counts that element's sites, in the structure's order.", "Moments that are too large can reverse the polarisation's sign, as they do in iron.", "r²SCAN puts the magnetic metals Cr, Fe and Co too low in energy beside many of their compounds, so one that has been made can seem unstable, most of all where that element is among its competing phases.", "In our tests r²SCAN made most magnetic metals' net moments too large, a few by over half. A weak moment can be several times too large, and even a large one may not be real."], "caution": "Some of these results are doubtful; see the notes after them.", "values": {"magnetic_order": "ferromagnetic", "kind_of_order_is_decided_in_this_method": true, "net_moment_μB_per_formula_unit": 7.99, "magnetisation_T": 0.86, "site_moments_μB": {"Co1": 1.69, "Co2": 1.71}, "spin_polarisation_at_fermi_level_percent": -46, "list_of_orders": [{"order": "parallel spins", "energy_meV_per_magnetic_atom": 0}, {"order": "spins opposed in none of the Co2–Co2 pairs at 2.54 Å, none of the Co1–Co2 pairs at 2.56 Å, half of the Co2–Co2 pairs at 2.60 Å and half of the Co1–Co2 pairs at 3.65 Å", "energy_meV_per_magnetic_atom": 46}, {"order": "spins opposed in none of the Co2–Co2 pairs at 2.54 Å, none of the Co1–Co2 pairs at 2.56 Å, all of the Co2–Co2 pairs at 2.60 Å and all of the Co1–Co2 pairs at 3.65 Å", "energy_meV_per_magnetic_atom": 50}, {"order": "spins opposed in all of the Co2–Co2 pairs at 2.54 Å, half of the Co1–Co2 pairs at 2.56 Å, none of the Co2–Co2 pairs at 2.60 Å and half of the Co1–Co2 pairs at 3.65 Å", "energy_meV_per_magnetic_atom": 107}]}, "structure": {"cell": {"a": 7.712, "c": 3.64}, "sites": [["Co", "2a", 0, 0, 0], ["Co", "8h", 0.335, 0.335, 0], ["Zn", "8i", 0.3232, 0, 0]], "relaxed_in": "r²SCAN", "starting_structure": "a calculated one from the Alexandria database"}, "ground_state": {"method": "r²SCAN", "program": "dft", "energy_above_hull_meV_per_atom": 98}, "notes_on_the_results": {"notes": ["By their coarse meshes of k-points, the list's energies can be several meV off.", "The polarisation is averaged over about 0.1 eV, and is negative since it favours the minority spin.", "The search of magnetic orders also led to another form, with space group Fmmm and 12.10 Å³ per atom, which is 10 meV per atom lower, and which the energy above the hull doesn't count. That form is ferromagnetic, with moments of up to 1.89 μB within atomic spheres.", "This is the lowest state, but for one that is told of below, found from 13 collinear starts. The list's distances and energies, per Co, are from rougher runs with fewer k-points, on the structure relaxed from parallel spins. With the two compared states relaxed and with the full k-points, the best other state lies 6.3 meV per Co higher. That state (spins opposed in none of the Co2–Co2 pairs at 2.54 Å, none of Co1–Co2 at 2.56 Å, half of Co2–Co2 at 2.60 Å and half of Co1–Co2 at 3.65 Å) ends in a cell of another shape, which differs from this one by a strain of up to 8%, so the difference isn't a coupling of the spins alone. The list leaves out further states, from +69 up.", "A start with parallel spins that is relaxed from the best other state's structure ends in another form, 10 meV per atom below the one whose results are given here. So the difference between the orders holds a change of structure, and isn't only a coupling of the spins."]}}